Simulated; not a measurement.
{"formula": "Zr2Ru5InB2", "space_group": "P4/mbm", "property": "relaxed structure and formation energy", "method": {"name": "r²SCAN", "program": "dft", "known_error": "On alloys and other crystals with few anions or none in our tests, it missed measured formation enthalpies by 0.05 eV per atom and volumes by 1.5% on average. Its competing phases and elements may have used any of our builds. Put on one zero, their energies agreed within 0.13 meV per atom in nine of ten, but about one magnetic run in fifty ended in another state."}, "notes": ["A learned potential took the relaxation's first steps, and DFT finished it. No distortion of lower symmetry was looked for, except any that an order of spins or orbitals brings, so the crystal may be unstable against one.", "The hull is built from a list of measured and predicted phases of these elements, in the same method. Most of those were relaxed by a learned potential and then loosely by DFT, which in a few left the potential's cell as it was.", "In our tests the cohesive energies of 22 transition metals missed by 0.4 eV per atom on average, and a compound carries its elements' errors in proportion.", "The states at the Fermi level are averaged over about 0.1 eV.", "A label such as Ru1 counts that element's sites, in the structure's order.", "Our list of phases has no other structure of this formula, so none was compared."], "values": {"formation_energy_eV_per_atom": -0.58, "energy_above_hull_meV_per_atom": 0, "cohesive_energy_eV_per_atom": 6.34, "band_gap_eV": 0.0, "states_at_fermi_level_per_eV_per_atom": 0.63, "unenhanced_sommerfeld_coefficient_mJ_per_K2_per_mol_of_atoms": 1.49, "density_g_per_cm3": 9.8, "volume_Å3_per_atom": 13.97, "magnetic_order": "none", "dimensions_of_bonding": 3, "is_polar": false, "nearest_neighbours_Å": {"Ru–B": 2.19, "Ru–In": 2.71, "Zr–B": 2.71}, "neighbours": {"Zr": "3 B (1 at 2.71 and 2 at 2.87 Å), 10 Ru (2 at 2.82, 4 at 2.89 and 4 at 2.97 Å) and 2 Zr at 3.11 Å", "Ru1": "4 B at 2.26 Å, 6 Ru (4 at 2.71 and 2 at 3.11 Å) and 4 Zr at 2.82 Å", "Ru2": "2 B at 2.19 Å (90° apart), 2 In at 2.71 Å, 6 Ru (2 at 2.71 to 2.75 and 4 at 3.11 to 3.14 Å) and 4 Zr (2 at 2.89 and 2 at 2.97 Å)", "In": "8 Ru at 2.71 Å and 2 In at 3.11 Å", "B": "6 Ru (4 at 2.19 and 2 at 2.26 Å) and 3 Zr (1 at 2.71 and 2 at 2.87 Å)"}, "shortest_distances_of_other_pairs_Å": {"Zr–In": 3.5}, "lowest_mixture_of_other_formulas": [{"formula": "Zr3Ru5B2", "space_group": "P4/mbm", "share_of_atoms": 0.5, "formation_energy_eV_per_atom": -0.678, "structure_is_from": "Alexandria"}, {"formula": "Zr2Ru5B4", "space_group": "Pbam", "share_of_atoms": 0.275, "formation_energy_eV_per_atom": -0.605, "structure_is_by_analogy": true}, {"formula": "RuIn3", "space_group": "P4_2/mnm", "share_of_atoms": 0.133, "formation_energy_eV_per_atom": -0.243, "structure_is_from": "the Materials Project"}, {"formula": "Ru", "share_of_atoms": 0.092}], "energy_above_that_mixture_meV_per_atom": -42}, "structure": {"cell": {"a": 9.485, "c": 3.106}, "sites": [["Zr", "4g", 0.1753, 0.6753, 0], ["Ru", "2c", 0, 0.5, 0.5], ["Ru", "8j", 0.0718, 0.223, 0.5], ["In", "2a", 0, 0, 0], ["B", "4g", 0.3776, 0.8776, 0]], "relaxed_in": "r²SCAN", "before_relaxation": {"source": "a calculated one from the Alexandria database", "space_group": "P4/mbm", "cell": {"a": 9.564, "c": 3.127}, "sites": [["Zr", "4g", 0.1757, 0.6757, 0], ["Ru", "2c", 0, 0.5, 0.5], ["Ru", "8j", 0.0712, 0.2237, 0.5], ["In", "2a", 0, 0, 0], ["B", "4g", 0.3776, 0.8776, 0]]}}, "notes_on_the_results": {"notes": ["The formation energy is relative to ω-Zr (lower in r²SCAN than its usual form), hcp Ru, tetragonal In and α-rhombohedral B.", "The relaxed crystal is itself among the listed phases, one from Alexandria.", "No lower state came from starting with parallel or opposed spins."]}, "run_times": {"relaxation_and_ground_state": ["The learned potential PET-MAD, first guess at the structure, which DFT may not use (20 atoms): 10 s on 4 vCPUs (AMD EPYC).", "r²SCAN single point, 6 runs (20 atoms): from 15 s (108 k-points, light settings) to 47 s (108 k-points, spin-polarised, light settings) on 4 vCPUs (Intel Xeon), summing to 3.2 min.", "r²SCAN single point, 6 runs: from 8 s (20 atoms, 324 k-points) to 31 s (40 atoms, 54 k-points, spin-polarised, light settings) on 16 vCPUs, summing to 1.9 min.", "r²SCAN relaxation, 2 runs (20 atoms): 15 s (144 k-points, 5 steps) and 18 s (324 k-points, 4 steps) on 16 vCPUs.", "r²SCAN single point with band energies (20 atoms, 162 k-points, bands at 108 k-points): 20 s on 16 vCPUs (Intel Xeon).", "Together these used 57 vCPU-minutes."]}}